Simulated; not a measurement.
{"formula": "C4H12AgNS5", "space_group": "Cc", "property": "spin–orbit splittings at the band edges", "method": {"name": "r²SCAN with spin–orbit coupling", "program": "dft", "known_error": "In our tests on 11 semiconductors with no atom heavier than tellurium, r²SCAN's split-off energies were typically 5% under the measured ones (in Carrier and Wei, arXiv:cond-mat/0403409), while its gaps are usually too narrow, and its spin splittings have had only one test against measurement (Sakano et al., arXiv:1205.3005)."}, "notes": ["The bands, and so the gap, were made self-consistent with spin–orbit coupling, with no atom moved.", "Coordinates of k are in the reciprocal axes of the conventional cell.", "The remaining notes are on the crystal's structure and ground state.", "r²SCAN+rVV10 puts Cu's and Ag's filled d levels too high, so such a compound's gap is typically 0.6 to 1.1 eV too narrow, and can close."], "values": {"r²SCAN_gap_without_the_coupling_eV": 1.99, "r²SCAN_gap_with_the_coupling_eV": 1.99, "valence_top_at": "near k = (0.36, 0.03, 0)", "conduction_bottom_at": "near k = (0, 0.33, 0)", "valence_spin_splitting_meV": 1, "valence_spin_splitting_coefficient_α_eV_Å": "under 0.05", "conduction_spin_splitting_meV": 3, "conduction_spin_splitting_coefficient_α_eV_Å": "under 0.05"}, "structure": {"cell": {"a": 10.742, "b": 18.007, "c": 7.054, "beta": 124.45}, "sites": [["Ag", "4a", -0.0143, 0.0195, -0.0062], ["C", "4a", 0.0168, 0.3137, 0.0342], ["C", "4a", 0.0463, 0.3159, 0.7156], ["C", "4a", 0.0718, 0.4304, 0.9204], ["C", "4a", 0.2645, 0.3338, 0.1085], ["N", "4a", 0.0997, 0.3487, 0.9444], ["H", "4a", 0.0375, 0.2541, 0.0479], ["H", "4a", 0.06, 0.3373, 0.203], ["H", "4a", 0.0665, 0.2563, 0.738], ["H", "4a", 0.1166, 0.4531, 0.0905], ["H", "4a", 0.1107, 0.3413, 0.6565], ["H", "4a", 0.1319, 0.4542, 0.8517], ["H", "4a", 0.2807, 0.2739, 0.1137], ["H", "4a", 0.3005, 0.355, 0.2769], ["H", "4a", 0.3253, 0.3616, 0.0474], ["H", "4a", 0.3971, 0.174, 0.4148], ["H", "4a", 0.4264, 0.172, 0.0975], ["H", "4a", 0.4505, 0.0603, 0.3049], ["S", "4a", 0.1546, 0.1195, 0.9929], ["S", "4a", 0.178, 0.1482, 0.5345], ["S", "4a", 0.2043, 0.0729, 0.7775], ["S", "4a", 0.3445, 0.4311, 0.6547], ["S", "4a", 0.4501, 0.3314, 0.8072]], "relaxed_in": "r²SCAN+rVV10", "starting_structure": "a calculated one from the Materials Project"}, "ground_state": {"method": "r²SCAN+rVV10", "program": "dft", "energy_above_hull_meV_per_atom": 89, "magnetic_order": "none"}, "notes_on_the_results": {"notes": ["Without the coupling, neither edge is a threefold level that lies clear of the other bands, so no split-off energy is given.", "Spins at the valence edge: the band's two branches lie 1.3 meV apart. The edge lies 0.192 Å⁻¹ from the zone-boundary point k = (0.5, 0.5, 0), where time reversal makes them meet, and 1.2 meV higher than the band there. Near that point they have no splitting that is linear in k, or one with a coefficient under 0.05 eV Å. The fit gives about 0.026, which is too small to be resolved here.", "Spins at the conduction edge: the band's two branches lie 3.1 meV apart. The edge lies 0.116 Å⁻¹ from Γ, where time reversal makes them meet, and 2.3 meV lower than the band there. Near Γ they have no splitting that is linear in k, or one with a coefficient under 0.05 eV Å. The fit gives about 0.014, which is too small to be resolved here."]}, "run_times": {"this_property": ["r²SCAN single point, 2 runs (46 atoms): 10 s (24 k-points) and 29 s (72 k-points) on 16 vCPUs (AMD EPYC).", "r²SCAN single point with band energies, 2 runs (46 atoms, 24 k-points): 26 s (bands at 61 k-points) and 26 s (bands at 23 k-points) on 16 vCPUs (AMD EPYC).", "r²SCAN+SOC single point with band energies (46 atoms, 24 k-points, with a search for the band edges over many further k-points): 1.9 min on 16 vCPUs (AMD EPYC).", "Together these used 55 vCPU-minutes."]}}